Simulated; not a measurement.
{"formula": "AgAsSeO6", "space_group": "P312", "property": "effective masses", "method": {"name": "r²SCAN without spin–orbit coupling or phonons, as the bare bands' conductivity masses, averaged over each edge's carriers at 300 K", "program": "The DFT code and BoltzTraP2 26.3.1"}, "notes": ["A carrier's mass is the harmonic mean over directions.", "The distance to the next band is the least at one k-point, among the states within 0.1 eV of the edge.", "The remaining notes are on the crystal's structure and ground state.", "r²SCAN puts Cu's and Ag's filled d levels too high, so such a compound's gap is typically 0.8 to 1.5 eV too narrow, and can close."], "caution": "Some of these results are doubtful; see the notes after them.", "structure": {"cell": {"a": 4.823, "c": 5.36}, "sites": [["Ag", "1a", 0, 0, 0], ["As", "1d", "1/3", "2/3", 0.5], ["Se", "1f", "2/3", "1/3", 0.5], ["O", "6l", 0.38, 0.0044, 0.3081]], "relaxed_in": "r²SCAN", "starting_structure": "a calculated one from the Alexandria database"}, "values": {"electron_mass_mₑ": 0.39, "electron_masses_by_direction_mₑ": {"in the ab plane": 0.35, "along c": 0.53}, "electron_density_of_states_mass_mₑ": 0.39, "effective_density_of_conduction_states_at_300_K_per_cm3": 6.2e+18, "conduction_bottom_at": "Γ", "distance_to_the_next_conduction_band_eV": 2.63, "hole_mass_mₑ": 1.5, "hole_masses_by_direction_mₑ": {"in the ab plane": 1.9, "along c": 1.1}, "hole_density_of_states_mass_mₑ": 7.7, "effective_density_of_valence_states_at_300_K_per_cm3": 5.4e+20, "valence_top_at": "A", "distance_to_the_next_valence_band_eV": 0.0}, "ground_state": {"method": "r²SCAN", "program": "dft", "energy_above_hull_meV_per_atom": 42, "magnetic_order": "none"}, "notes_on_the_results": {"notes": ["Two bands meet at the valence top.", "The gap of these bands, 0.76 eV, is well under HSE06's with spin–orbit coupling, 1.97, so their edges may be other states than the real ones, or have other shapes."], "on_the_method": {"known_error": "These bands' gap is far from HSE06's, which our tests don't cover, and a light band's mass can then be off by a factor of two or more."}}, "run_times": {"this_property": ["r²SCAN single point with band energies (9 atoms, 294 k-points, bands at 81 k-points): 16 s on 4 vCPUs (AMD EPYC).", "r²SCAN single point with band energies, 4 runs (9 atoms, 294 k-points): from 10 s (bands at 254 k-points) to 14 s (bands at 320 k-points) on 16 vCPUs (AMD EPYC), summing to 48 s.", "BoltzTraP2, band interpolation and Boltzmann transport (9 atoms, 3 bands, 582 irreducible k-points): 9 s on 4 vCPUs (AMD EPYC).", "Together these used 14 vCPU-minutes."]}}